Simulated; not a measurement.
{"formula": "U2SbN2", "space_group": "I4/mmm", "property": "surface energy and work function", "of": {"face": "(1 0 1)", "termination": "U, with N at 0.34 Å beneath it as cut"}, "method": {"name": "r²SCAN on a slab", "program": "dft", "known_error": "In our r²SCAN tests on four faces of Fe and Ni, work functions were 0.25 to 1.0 eV too low, and Fe's mean surface energy matched measurement; other magnets' are untested."}, "notes": ["The slab was started in the crystal's magnetic order, and no other was tried at the face.", "Its f electrons can settle in other orbitals than the crystal's, which isn't checked directly. In our tests that moved a metal's surface energy by about 0.1 J/m², and made an oxide's far too high.", "The surface stress is rough: in our test on one face of a metal, it went from 0.8 to 1.9 N/m with the mesh and the thickness.", "The moments are sizes, for each element's outermost atoms, however deep those lie. Each is within a sphere whose radius is about 0.4 of its atom's shortest bond, so a change in that bond at the face changes the value by that alone.", "The cut breaks 15.8 U–Sb (3.36 to 3.40 Å), 7.9 U–N (2.26 Å) and 7.9 U–U (3.56 to 3.59 Å) bonds per nm², for the two new faces together.", "The slab is bare and stoichiometric. A learned potential (PET-OMat) chose its cut and starting positions, from which r²SCAN relaxed it. A reconstruction may have been missed, and no other thickness was tried.", "The values leave out spin–orbit coupling.", "The remaining notes are on the crystal's structure and ground state.", "A partly filled 5f shell has several states in r²SCAN, and a calculation can end in one that is up to 0.1 eV per atom above the lowest, with another gap and another ranking of the magnetic orders. In our tests, r²SCAN's volumes for metals with moments on uranium ran from 4% too small to 7% too large. In our tests against measurement, r²SCAN bound U₂N₃ too strongly, by 0.12 to 0.15 eV per atom, though it had UN's formation energy right.", "DFT can miss strong correlation in the 5f bands of uranium, so the real states at the Fermi level may be quite different.", "r²SCAN can give a metal moments that are too large, or that the real one lacks, and can choose the wrong order."], "caution": "The crystal's structure or ground state is in some doubt; see the notes after the results.", "structure": {"cell": {"a": 3.897, "c": 12.39}, "sites": [["U", "4e", 0, 0, 0.3419], ["Sb", "2a", 0, 0, 0], ["N", "4d", 0, 0.5, 0.25]], "relaxed_in": "r²SCAN", "starting_structure": "a measured one from the Crystallography Open Database", "slab": {"atoms": 15, "thickness_A": 11.2, "surface_cell": {"a": 3.9, "b": 6.77, "gamma": 106.5}}}, "values": {"surface_energy_J_per_m2": 1.21, "work_function_eV": 2.74, "tensile_surface_stress_averaged_over_directions_N_per_m": 0.8, "outer_atoms_move_out_from_slab_middle_A": {"U": -0.18}, "moment_within_spheres_of_topmost_atoms_μB": {"U": 1.33}, "their_moment_within_spheres_in_the_crystal_μB": {"U": 1.37}}, "ground_state": {"method": "r²SCAN", "program": "dft", "energy_above_hull_meV_per_atom": 0, "magnetic_order": "ferromagnetic"}, "notes_on_the_results": {"notes": ["Another cut of this face gives 1.25 J/m².", "The remaining notes are on the crystal's structure and ground state.", "The ground state's moments on uranium are the spins alone, without the orbital moments that spin–orbit coupling brings. The real moments on uranium, and their order, may be quite different, and in many such metals they vanish.", "A distortion to a lower symmetry strains the crystal by up to 0.8%, which is averaged out in the structure that is given.", "Spin–orbit coupling takes the ground state's density of states at the Fermi level from 0.47 to 0.67 per eV per atom. So large a change may come from a sharp peak, and is then unreliable."]}, "run_times": {"this_property": ["The learned potential PET-OMat, first guess at the structure, which DFT may not use (5 atoms): 7 s on 4 vCPUs (AMD EPYC).", "The learned potential PET-OMat, screening and relaxations of candidate slabs, 3 runs (at most 96 atoms): from 26 s (1 face) to 2.2 min (12 faces) on 16 vCPUs, summing to 3.2 min.", "r²SCAN relaxation in a fixed cell, 4 runs (spin-polarised, cell with vacuum): from 56 s (20 atoms, 49 k-points, 5 steps) to 3.2 min (30 atoms, 30 k-points, 6 steps) on 16 vCPUs, summing to 7.6 min.", "r²SCAN single point, 8 runs (spin-polarised): from 44 s (10 atoms, 1,100 k-points) to 2.4 min (30 atoms, 56 k-points, cell with vacuum) on 16 vCPUs, summing to 11 min.", "Together these used 5.9 vCPU-hours.", "These runs were for 4 cuts of its faces together."]}}